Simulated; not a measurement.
{"formula": "YFeCoB2", "space_group": "I-4m2", "property": "surface energy and work function", "of": {"face": "(0 0 1)", "termination": "half a plane of Y, with B at 1.52 Å beneath it as cut"}, "method": {"name": "r²SCAN on a slab", "program": "dft", "known_error": "In our r²SCAN tests, work functions were 0.2 eV too low on average and up to 0.7 (37 faces of 16 crystals), and five elements' mean surface energies within 21% of measurement; compounds' are untested."}, "notes": ["The slab has no spin, so any moment that Fe or Co would take up at the face is left out.", "The surface stress is rough: in our test on one face of a metal, it went from 0.8 to 1.9 N/m with the mesh and the thickness.", "The cut leaves half of one plane on each side, and a face that ends in a whole plane can have very different values.", "The cut breaks 38.6 Y–B (2.96 to 3.12 Å), 15.5 Y–Co (2.93 Å), 15.5 Y–Fe (2.93 Å) and 15.5 Y–Y (3.60 Å) bonds per nm², for the two new faces together.", "The slab is bare and stoichiometric. A learned potential (PET-OMat) chose its cut and starting positions, from which r²SCAN relaxed it. A reconstruction may have been missed, and no other thickness was tried.", "The remaining notes are on the crystal's structure and ground state.", "r²SCAN puts the magnetic metals Cr, Fe and Co too low in energy beside many of their compounds, so one that has been made can seem unstable, most of all where that element is among its competing phases."], "caution": "Some of these results are doubtful; see the notes after them.", "structure": {"cell": {"a": 3.597, "c": 9.277}, "sites": [["Y", "2a", 0, 0, 0], ["Fe", "2c", 0, 0.5, 0.25], ["Co", "2d", 0, 0.5, 0.75], ["B", "4e", 0, 0, 0.3363]], "relaxed_in": "r²SCAN", "starting_structure": "a calculated one from the Open Quantum Materials Database", "slab": {"atoms": 30, "thickness_A": 13.9, "surface_cell": {"a": 5.09, "b": 5.09, "gamma": 90.0}}}, "values": {"surface_energy_J_per_m2": 1.96, "work_function_eV": 1.93, "tensile_surface_stress_averaged_over_directions_N_per_m": 0.1, "outer_atoms_move_out_from_slab_middle_A": {"Y": -0.36}}, "ground_state": {"method": "r²SCAN", "program": "dft", "energy_above_hull_meV_per_atom": 49, "magnetic_order": "none"}, "notes_on_the_results": {"notes": ["Those differ slightly, which adds to the error of any difference between the runs, and can by itself fail a check.", "Another cut of this face gives 2.05 J/m², as the mean of its two sides."]}, "run_times": {"this_property": ["The learned potential PET-OMat, first guess at the structure, which DFT may not use (5 atoms): 10 s on 4 vCPUs (AMD EPYC).", "The learned potential PET-OMat, screening and relaxations of candidate slabs, 3 runs (at most 112 atoms): from 31 s (1 face) to 3.3 min (12 faces) on 16 vCPUs, summing to 4.4 min.", "r²SCAN relaxation in a fixed cell, 4 runs (cell with vacuum): from 14 s (15 atoms, 121 k-points, 5 steps) to 80 s (30 atoms, 55 k-points, 5 steps) on 16 vCPUs, summing to 2.9 min.", "r²SCAN single point, 4 runs: from 19 s (15 atoms, 256 k-points, cell with vacuum) to 1.9 min (30 atoms, 128 k-points, cell with vacuum) on 16 vCPUs, summing to 3.9 min.", "r²SCAN single point, 3 runs (5 atoms): from 76 s to 2.3 min (both of those: 3,584 k-points) on 4 vCPUs (Intel Xeon), summing to 5.3 min.", "r²SCAN single point (30 atoms, 121 k-points, cell with vacuum): 2.1 min on 16 vCPUs (Intel Xeon).", "Together these used 3.9 vCPU-hours.", "These runs were for 4 cuts of its faces together."]}}